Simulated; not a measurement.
{"formula": "La6CoPdPt2", "space_group": "R3", "property": "orbital make-up of the electronic states", "method": {"name": "r²SCAN, with Löwdin's projections of the states", "program": "our DFT code", "known_error": "In our tests on 61 crystals, our DFT code and VASP agreed within 0.05 eV on a centre and 1 point on a share nine times in ten, but another choice of orbitals often changes a share by 10 to 60% of itself, and typically moves a centre by 0.1 eV, or by 0.3 for an early metal's d and 0.7 for a metal's p."}, "notes": ["Our DFT code projects the states on free atoms' orbitals, made orthogonal by Löwdin's method, and our own script averages over energy, so counts and shares are approximate.", "A shell's centre is the mean energy of the middle 80% of its filled states, over all its element's atoms, and its marks are the means around their 10% and 90% points. Its count includes its share of the bonds, so a formally empty shell has one too.", "Energies are from the Fermi level, and states are counted down to −12 eV, or −17 for La 5d. A shell may have gaps between its marks, so its centre is a mean and needn't be a level. Weight in a distant band can pull a mark far out, and the centre too.", "Densities of states are of both spins, and are converged to about 5%, except beside narrow peaks and in dips. Those at the Fermi level are averaged over about 0.1 eV, so beside a steep edge they take in its tail.", "The rest of the states lies in shells that aren't named, such as most elements' outer s, or in no orbital, as between the atoms. Most metals' empty p shells aren't projected on, so their neighbours' counts and shares take in part of that weight.", "The d shell of La is wide enough to take in part of the neighbours' states, so its weight in the filled states and at the Fermi level can be too high.", "The f shell of La is empty in the free atom, so its count is mixed in from other states, and its weight in the filled states and at the Fermi level depends much on the projection.", "These states are calculated without spin–orbit coupling, which would split Pt 5d.", "The remaining notes are on the crystal's structure and ground state.", "r²SCAN puts the magnetic metals Cr, Fe and Co too low in energy beside many of their compounds, so one that has been made can seem unstable, most of all where that element is among its competing phases."], "values": {"filled_shells": {"La 5d": {"electrons_per_atom": 2.1, "centre_eV": -1.96, "lower_mark_eV": -4.2, "upper_mark_eV": -0.3}, "La 4f": {"electrons_per_atom": 0.2, "centre_eV": -2.0, "lower_mark_eV": -4.1, "upper_mark_eV": -0.2}, "Co 3d": {"electrons_per_atom": 8.0, "centre_eV": -1.54, "lower_mark_eV": -1.8, "upper_mark_eV": -1.1}, "Pd 4d": {"electrons_per_atom": 9.2, "centre_eV": -3.45, "lower_mark_eV": -4.3, "upper_mark_eV": -2.9}, "Pt 5d": {"electrons_per_atom": 8.9, "centre_eV": -3.88, "lower_mark_eV": -4.3, "upper_mark_eV": -3.0}}, "states_at_the_fermi_level_per_eV_per_atom": 0.72, "mean_states_per_eV_per_atom_in_ranges_from_the_fermi_level": {"−1.5 to 0 eV": 0.8, "−0.3 to 0 eV": 0.76, "0 to 0.3 eV": 1.01, "0 to 1.5 eV": 1.43}, "shares_at_the_fermi_level_percent": {"La 5d": 69, "La 4f": 7, "Co 3d": 4, "Pt 5d": 3, "Pd 4d": 1, "the rest": 16}, "states_at_the_fermi_level_per_eV_per_atom_of_its_element": {"La 5d": 0.82, "La 4f": 0.081, "Co 3d": 0.31, "Pd 4d": 0.091, "Pt 5d": 0.097}}, "structure": {"cell": {"a": 7.191, "c": 19.969}, "sites": [["La", "9b", 0.0017, 0.6591, 0], ["La", "9b", 0.0382, 0.3452, 0.8273], ["Co", "3a", 0, 0, 0.0694], ["Pd", "3a", 0, 0, 0.5699], ["Pt", "3a", 0, 0, 0.4252], ["Pt", "3a", 0, 0, 0.9201]], "relaxed_in": "r²SCAN", "starting_structure": "a calculated one from the Alexandria database"}, "ground_state": {"method": "r²SCAN", "program": "our DFT code", "energy_above_hull_meV_per_atom": 108, "magnetic_order": "none"}, "notes_on_the_results": {"notes": ["Within 1.5 eV of the Fermi level the density of states, per eV and atom and averaged over about 0.1 eV, is highest (2.15) at the lower end of that range. Within 1.5 eV of the Fermi level it is lowest (0.47) at −0.80 eV."]}, "run_times": {"this_property": ["Our DFT code, r²SCAN single point with density of states (10 atoms, 6×6×6 k-mesh, 11×11×11 k-mesh for the density of states): 86 s on 16 vCPUs (AMD EPYC)."]}}